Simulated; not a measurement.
{"film": "amorphous In–Ga–Zn oxide (In:Ga:Zn = 1:1:4)", "defect": "an oxygen vacancy", "method": "Plane-wave PAW DFT in VASP 6.6.1, with the potentials In_d, Ga_d_GW, Zn, O and H, at 450 eV, in a periodic amorphous cell of about 72 metal atoms, made self-consistent at the one k-point (¼, ¼, ¼). Each run begins with a rough one in PBEsol, which in a charged cell gives a BRMIX warning, as it starts from neutral atoms. Every run is a single point at a structure that r²SCAN relaxed in our DFT code, in a cell that a learned potential had quenched. A defect's structure is a minimum from a search about one site. It needn't be the lowest there, nor its charge the stable one. The cell has one defect for about 100 O, and a uniform background cancels any charge. Its O are matched to the perfect film's by the least movement, which also names any vacant site, and a distance from the defect is from the nearest of that site and its H. The O K edge is the absorption of X-rays by one O's 1s electron, in the dipole approximation, as the mean of three polarisations. The cell is made self-consistent, without spin, with a whole 1s electron or half of one taken from that O and from the cell, in the meta-GGA r²SCAN or LAK. With that density held, the empty levels are found at four special k-points. A line's energy is its level, plus the cost in total energy of the whole hole in the same functional, plus one constant for each method, which puts crystalline ZnO's highest peak at 537.6 eV, the median of seven published spectra, which span 1.1 eV. Lines are Gaussians, 1 eV wide at half height, and there are no vibrations or excitations of a second electron. Everything is for 528 to 548 eV. The edge is where the cross-section first reaches 0.25 Mb, the mean energy is weighted by it, and a peak is a maximum that stands out by 3% of the highest. An initial-state shift is the depth of r²SCAN's 1s level with no hole, less the mean in the perfect cell. For that, the levels of the half of the atoms that lie furthest from the defect are aligned with the perfect cell's. The O is the hydroxyl's, or at a vacancy the one within 4 Å whose level the vacancy changes most, up or down. It's compared with the O at the same site of the perfect film. A film's spectrum would be the mean over all its O. The initial-state shifts aren't corrected for the charged defect's periodic images or background. In, Ga and Zn count as bonded to O within 2.65, 2.35 and 2.5 Å, and to H within 2.45, 2.2 and 2.25, and H to O within 1.3.", "film's_making": "The film is modelled by 6 cubic, periodic and stoichiometric cells of 156 atoms, with no surface and no hydrogen of their own. A learned potential cooled each from a melt, at 10 K/ps from 1,900 to 700 K, at no pressure. 2 more of this film's cells were dropped for beginning to crystallise. r²SCAN relaxed the cells to zero pressure, though a cube keeps a shear stress of about 1 GPa, and aged them: it put a vacancy (neutral, and +2) or a proton at each O, or a hydride beside each metal atom, relaxed, undid that and relaxed again, and kept any form that was over 0.04 eV lower with no O–O or metal–metal bond. A wider search can still find lower ones. A sputtered or ALD film isn't made so, and its structure may differ.", "known_errors": "At three sites in r²SCAN with a whole hole, a 3×3×3 mesh in place of the four k-points changed the cross-section by 1% on average, and moved the edge and peaks by at most 0.1 eV, though a faint peak can come or go. No larger cell was tried, and no second code has repeated a spectrum.", "lab_check": "Six measured peaks of crystalline β-Ga₂O₃, In₂O₃ and Mg(OH)₂ were compared with our nearest ones. On the scale that we had fixed beforehand, from the highest peaks of ZnO and MgO, r²SCAN's with a whole hole were 1.0 eV off on average, or 30% of the peaks' spacing, which misses our bar of 15%. That matched different peaks of MgO, so after seeing the spectra we set the scale here on ZnO alone. On it the miss is 0.5 eV (15%) with a whole hole in either functional, which is no fresh test. Half a hole does as well on the oxides, but gives no separate first peak in the hydroxide. The heights weren't checked, and we found no measured spectrum of a film like these or of a defect.", "series": "O K edges: oxygen vacancies in amorphous In–Ga–Zn oxide (In:Ga:Zn = 1:1:4)", "cell": {"name": "cell 2, site 119", "atoms_with_no_defect": "In12 Ga12 Zn48 O84", "side_Å": 12.43, "film's_density_g/cm³": 5.7}, "charge": "+2", "metals_about_the_vacant_site_in_the_perfect_film": "In2Zn2", "atoms_within_4_Å_of_the_defect_or_described_below,_by_their_numbers_in_this_cell,_xyz_in_Å": "the vacant site: 0.00 0.00 0.00; O 94: 0.77 -2.24 -0.12; Zn 69: 1.40 -1.28 1.46; In 0: 0.57 -1.19 -2.03; In 2: 0.19 2.38 0.42; O 136: -0.40 1.97 -1.67; O 125: -1.62 -1.18 -2.01; Zn 51: -2.80 -0.65 -0.51; O 79: 0.02 -0.72 2.86; O 111: 2.23 2.09 0.19; O 114: -2.89 -0.28 1.34; O 103: 2.59 -0.45 -1.94; O 153: -1.82 2.54 1.00; O 113: 3.07 -0.22 1.32; Zn 45: -1.84 -1.38 2.55; O 139: 0.80 2.13 2.67; Ga 13: -2.21 2.04 -2.10; In 7: 3.73 0.55 -0.47; Ga 18: -2.98 1.44 1.91; O 154: -3.47 1.00 -1.30; Zn 61: -0.39 1.05 3.71", "O": "atom 136", "is": "the most changed O within 4 Å", "neighbours_(and_how_many_O_each_metal_has)": "Ga at 1.86 Å (4 O), Zn at 1.94 Å (4 O), In at 2.21 Å (5 O)", "from_the_defect_Å": 2.61, "in_the_perfect_film": "Ga at 1.82 Å (4 O), Zn at 1.88 Å (4 O), In at 2.21 Å (6 O)", "moved_from_there_Å": 0.29, "initial-state_shift_in_r²SCAN_eV": 0.64, "of_which_the_change_from_the_perfect_film_eV": 0.6, "absorption_in_the_perfect_film": {"cross-section_in_Mb_at_every_0.5_eV_from_528_eV": {"r²SCAN, whole hole": "0.00 0.00 0.00 0.00 0.00 0.00 0.02 0.07 0.17 0.35 0.62 0.86 1.04 1.15 1.07 0.95 0.91 0.91 0.90 0.91 0.77 0.56 0.46 0.43 0.40 0.41 0.40 0.36 0.35 0.37 0.37 0.38 0.41 0.38 0.31 0.28 0.29 0.30 0.31 0.33 0.34", "r²SCAN, half a hole": "0.00 0.00 0.00 0.00 0.00 0.02 0.04 0.10 0.18 0.31 0.45 0.63 0.88 1.09 1.08 1.04 1.10 1.14 1.16 1.21 1.02 0.81 0.73 0.63 0.56 0.52 0.48 0.46 0.47 0.46 0.46 0.50 0.48 0.38 0.34 0.34 0.34 0.34 0.35 0.37 0.36", "LAK, whole hole": "0.00 0.00 0.00 0.00 0.00 0.01 0.03 0.08 0.17 0.36 0.65 0.88 1.04 1.14 1.05 0.92 0.88 0.87 0.86 0.88 0.76 0.56 0.44 0.40 0.38 0.40 0.39 0.35 0.33 0.35 0.36 0.37 0.40 0.38 0.31 0.28 0.28 0.29 0.31 0.33 0.33"}, "peaks_in_eV_(and_Mb)": {"r²SCAN, whole hole": "534.5 (1.15), 544.1 (0.41)", "r²SCAN, half a hole": "534.7 (1.11), 537.4 (1.21), 543.6 (0.50)", "LAK, whole hole": "534.5 (1.14), 544.1 (0.40)"}, "edge_eV": {"r²SCAN, whole hole": 532.27, "r²SCAN, half a hole": 532.27, "LAK, whole hole": 532.24}, "mean_energy_eV": {"r²SCAN, whole hole": 538.32, "r²SCAN, half a hole": 538.64, "LAK, whole hole": 538.27}}, "absorption_with_the_defect": {"cross-section_in_Mb_at_every_0.5_eV_from_528_eV": {"r²SCAN, whole hole": "0.00 0.00 0.00 0.00 0.00 0.00 0.01 0.07 0.28 0.63 0.90 1.01 1.05 1.05 1.03 0.95 0.89 0.86 0.81 0.78 0.71 0.56 0.43 0.36 0.31 0.30 0.32 0.32 0.32 0.36 0.38 0.36 0.37 0.38 0.38 0.36 0.34 0.32 0.30 0.31 0.33", "r²SCAN, half a hole": "0.00 0.00 0.00 0.00 0.00 0.01 0.06 0.17 0.35 0.53 0.69 0.80 0.91 1.08 1.18 1.13 1.12 1.13 1.12 1.10 0.99 0.78 0.62 0.51 0.42 0.39 0.39 0.39 0.42 0.45 0.43 0.44 0.44 0.42 0.41 0.40 0.38 0.34 0.33 0.34 0.36", "LAK, whole hole": "0.00 0.00 0.00 0.00 0.00 0.00 0.02 0.09 0.34 0.69 0.90 0.99 1.01 1.03 1.01 0.94 0.88 0.84 0.78 0.74 0.67 0.54 0.42 0.34 0.30 0.29 0.31 0.31 0.30 0.33 0.36 0.35 0.36 0.38 0.37 0.35 0.33 0.32 0.30 0.31 0.33"}, "peaks_in_eV_(and_Mb)": {"r²SCAN, whole hole": "534.6 (1.05), 542.9 (0.38)", "r²SCAN, half a hole": "535.0 (1.18), 542.4 (0.45)", "LAK, whole hole": "534.7 (1.03), 544.6 (0.38)"}, "edge_eV": {"r²SCAN, whole hole": 531.95, "r²SCAN, half a hole": 531.74, "LAK, whole hole": 531.86}, "mean_energy_eV": {"r²SCAN, whole hole": 538.11, "r²SCAN, half a hole": 538.31, "LAK, whole hole": 538.05}}, "change_from_the_perfect_film_eV": {"edge": {"r²SCAN, whole hole": -0.32, "r²SCAN, half a hole": -0.53, "LAK, whole hole": -0.38}, "mean energy": {"r²SCAN, whole hole": -0.21, "r²SCAN, half a hole": -0.33, "LAK, whole hole": -0.22}}, "run_times": ["r²SCAN ground state, with core levels and field gradients, in VASP, 2 runs (155 to 156 atoms): 510 to 633 s each on 16 vCPUs (AMD EPYC).", "r²SCAN single point with a core hole, and its absorption at that density, in VASP, 2 runs (155 to 156 atoms): 1,742 to 2,240 s each on 16 vCPUs (AMD EPYC).", "r²SCAN single point with half a core hole, and its absorption at that density, in VASP, 2 runs (155 to 156 atoms): 1,512 to 1,845 s each on 16 vCPUs (AMD EPYC).", "LAK single point with a core hole, and its absorption at that density, in VASP, 2 runs (155 to 156 atoms): 1,110 to 1,590 s each on 16 vCPUs (Intel Xeon).", "LAK ground state, with core levels and field gradients, in VASP, 2 runs (155 to 156 atoms): 452 to 737 s each on 16 vCPUs (AMD EPYC, Intel Xeon)."]}